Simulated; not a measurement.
{"material": "amorphous Sn₀.₉Zr₀.₁O₂ on AlGaAs₂", "family": "amorphous insulators on silicon, germanium and other cubic channels", "design": {"channel": "AlGaAs2", "host": "Sn", "guest": "Zr", "share": 0.1, "nitrogen": 0}, "what": "one cell of amorphous Sn₀.₉Zr₀.₁O₂", "formula": "Sn33Zr4O74", "method": "Quenched from the melt with the learned potential PET-MAD, which also gave the vibrations, and relaxed with its cell in r²SCAN (our DFT code). The gap with vibrations is from one snapshot, so its difference from the gap at rest is noisy. A gap is at Γ. It passes over one filled level for every 20 anions, and up to as many empty ones that are spread over fewer than ten atoms. The optical permittivity is from r²SCAN in VASP.", "check_against_measurements": {"summary": "This method failed its check, against internal photoemission from one group on 12 channels and photoemission from seven groups on silicon. Between channels, a change in the insulator's conduction edge over the channel's valence edge was 0.68 eV off (root mean square), where 0.5 was allowed and predicting no change gives 0.70. A change of insulator was 0.69 eV off for electrons, against 0.64, and 0.87 for holes, against 0.92. Without silica, both were about twice as far off as predicting no change. Against internal photoemission, the conduction edges of insulators other than silica lay 0.5 eV too low on silicon, on average, and 0.5 eV too high on germanium. Barriers for holes were 0.7 eV too high on average, and Al₂O₃'s and HfO₂'s on silicon 0.9 to 2.3 eV too high. Nine of the alloy channels weren't compared, SiGe among them. The channel's gap, which the barrier for electrons subtracts, is unchecked, as are the density, the permittivity and the bonds.", "properties": {}}, "caveats": ["By our own rule, a cell is partly crystallised if its cations' strongest Bragg peak is over half a perfect crystal's. Glassy ones have 0.15 to 0.4 of it, and some lie between.", "The hybrid's gaps of these glasses can miss those of real films by about 2 eV either way. Silica's is 9.9 eV against a measured 8.9 (Afanas'ev and Stesmans, 2000)."], "quench_ps": 13.8, "partly_crystallised": false, "density_g_cm3": 5.736, "optical_permittivity_zz": 3.859, "gap_ev": {"r2scan": 1.837, "hse06": 2.882, "dielectric_dependent_pbe0": 3.705, "dielectric_dependent_pbe0_with_vibrations": 3.551}, "cations": {"Sn": {"anions_around": 5.515, "median_bond_angstrom": 2.055}, "Zr": {"anions_around": 6.0, "median_bond_angstrom": 2.132}}, "largest_force_left_ev_angstrom": 0.044, "structure_from_learned_potential": {"lattice_angstrom": [[11.653, 0.0, 0.0], [0.0, 11.653, 0.0], [0.0, 0.0, 11.653]], "sites_fractional": [["O", 0.6148, 0.8261, 0.3127], ["O", 0.4565, 0.0421, 0.0283], ["O", 0.4818, 0.6178, 0.3938], ["O", 0.6137, 0.1261, 0.9202], ["Sn", 0.0818, 0.5793, 0.4038], ["Sn", 0.3022, 0.963, 0.0486], ["Sn", 0.8174, 0.5149, 0.5591], ["Sn", 0.5343, 0.4002, 0.0408], ["O", 0.4303, 0.2889, 0.9601], ["O", 0.3567, 0.8717, 0.657], ["O", 0.6335, 0.2777, 0.1143], ["Sn", 0.0031, 0.9092, 0.0196], ["O", 0.5096, 0.03, 0.7297], ["O", 0.0178, 0.5158, 0.2103], ["O", 0.9244, 0.77, 0.7787], ["Zr", 0.7805, 0.092, 0.8913], ["Sn", 0.2229, 0.3238, 0.3772], ["O", 0.465, 0.9865, 0.458], ["O", 0.7275, 0.615, 0.2669], ["Sn", 0.8504, 0.5082, 0.2411], ["O", 0.6418, 0.4462, 0.9157], ["Sn", 0.8189, 0.2814, 0.0989], ["O", 0.5566, 0.7647, 0.5386], ["Sn", 0.8122, 0.0215, 0.6405], ["O", 0.0869, 0.7145, 0.2984], ["O", 0.1638, 0.6768, 0.7682], ["Sn", 0.2934, 0.3508, 0.8701], ["O", 0.0292, 0.0805, 0.0015], ["O", 0.7727, 0.4309, 0.7147], ["O", 0.5215, 0.6428, 0.7311], ["O", 0.9771, 0.303, 0.7368], ["O", 0.3176, 0.8029, 0.3718], ["O", 0.3942, 0.3569, 0.3888], ["Sn", 0.0698, 0.0204, 0.5805], ["O", 0.9185, 0.5236, 0.408], ["O", 0.6491, 0.5466, 0.5148], ["O", 0.1872, 0.393, 0.7398], ["O", 0.9906, 0.147, 0.2558], ["O", 0.0907, 0.7152, 0.5193], ["Sn", 0.044, 0.1786, 0.8364], ["Sn", 0.7883, 0.8006, 0.8862], ["Sn", 0.225, 0.7628, 0.2231], ["O", 0.0594, 0.2899, 0.4453], ["O", 0.3733, 0.2393, 0.7495], ["O", 0.5495, 0.3745, 0.6704], ["O", 0.1868, 0.3076, 0.2159], ["O", 0.6279, 0.7794, 0.9324], ["O", 0.6736, 0.9819, 0.5422], ["Sn", 0.3091, 0.6079, 0.989], ["O", 0.1373, 0.6336, 0.0204], ["Sn", 0.2363, 0.8216, 0.5281], ["Sn", 0.3943, 0.5117, 0.2954], ["O", 0.7559, 0.1311, 0.3619], ["O", 0.929, 0.9091, 0.5775], ["O", 0.5069, 0.4426, 0.1985], ["O", 0.9272, 0.1182, 0.5391], ["O", 0.815, 0.4552, 0.0717], ["Sn", 0.4188, 0.3057, 0.5829], ["Sn", 0.4837, 0.6034, 0.5724], ["O", 0.5618, 0.2141, 0.5213], ["Zr", 0.5899, 0.6218, 0.8781], ["Sn", 0.0764, 0.4642, 0.0607], ["Sn", 0.0976, 0.3122, 0.6153], ["O", 0.8068, 0.7005, 0.511], ["O", 0.131, 0.1423, 0.684], ["O", 0.1718, 0.9673, 0.4586], ["Zr", 0.9012, 0.2154, 0.3818], ["O", 0.9428, 0.5779, 0.6532], ["O", 0.2256, 0.5002, 0.3471], ["O", 0.1276, 0.4807, 0.5492], ["Sn", 0.4608, 0.8886, 0.3124], ["Sn", 0.0333, 0.6791, 0.8847], ["O", 0.7733, 0.1127, 0.0853], ["O", 0.3718, 0.4721, 0.5934], ["Sn", 0.1075, 0.1803, 0.1317], ["O", 0.8037, 0.3422, 0.5087], ["O", 0.3695, 0.8602, 0.1698], ["O", 0.7397, 0.9359, 0.7751], ["Sn", 0.2349, 0.5479, 0.6755], ["Sn", 0.6069, 0.0878, 0.4163], ["O", 0.9275, 0.0614, 0.7873], ["Sn", 0.9449, 0.7423, 0.6092], ["Sn", 0.5215, 0.9131, 0.6123], ["Sn", 0.8174, 0.4511, 0.8817], ["O", 0.3114, 0.6706, 0.5759], ["O", 0.1776, 0.2323, 0.9275], ["O", 0.8371, 0.9433, 0.9761], ["O", 0.5411, 0.0493, 0.256], ["Sn", 0.2483, 0.8476, 0.8003], ["O", 0.3197, 0.6272, 0.1717], ["O", 0.102, 0.8496, 0.8954], ["Sn", 0.6629, 0.6908, 0.4054], ["O", 0.3294, 0.777, 0.9392], ["O", 0.8278, 0.2706, 0.9204], ["O", 0.3001, 0.9998, 0.8778], ["O", 0.7354, 0.1584, 0.7153], ["Sn", 0.6917, 0.2983, 0.6327], ["O", 0.9854, 0.5078, 0.9106], ["O", 0.2421, 0.4391, 0.0194], ["O", 0.7685, 0.62, 0.8637], ["O", 0.2579, 0.2571, 0.5346], ["Zr", 0.4474, 0.1158, 0.8548], ["O", 0.1495, 0.8803, 0.117], ["O", 0.9249, 0.7496, 0.0055], ["Sn", 0.5966, 0.1103, 0.1005], ["O", 0.3297, 0.5241, 0.8316], ["O", 0.0004, 0.3059, 0.0686], ["O", 0.2483, 0.0906, 0.1422], ["O", 0.8361, 0.3364, 0.2635], ["O", 0.4755, 0.5648, 0.0013], ["O", 0.1391, 0.8835, 0.669]]}, "structure_after_r2scan": {"lattice_angstrom": [[11.665, 0.078, -0.25], [0.078, 11.918, 0.097], [-0.25, 0.097, 11.389]], "sites_fractional": [["O", 0.614, 0.8174, 0.3052], ["O", 0.4421, 0.077, 0.0366], ["O", 0.482, 0.6174, 0.3925], ["O", 0.61, 0.11, 0.9198], ["Sn", 0.0772, 0.5947, 0.3788], ["Sn", 0.2928, 0.001, 0.0635], ["Sn", 0.8231, 0.5151, 0.5614], ["Sn", 0.5373, 0.3997, 0.0373], ["O", 0.4376, 0.2929, 0.9508], ["O", 0.358, 0.8667, 0.6541], ["O", 0.6388, 0.2777, 0.1137], ["Sn", 0.0107, 0.9068, 0.0138], ["O", 0.4984, 0.0313, 0.7241], ["O", 0.006, 0.528, 0.2087], ["O", 0.9208, 0.7617, 0.7776], ["Zr", 0.7798, 0.0928, 0.8941], ["Sn", 0.2078, 0.3622, 0.3916], ["O", 0.4635, 0.9865, 0.4545], ["O", 0.711, 0.603, 0.2659], ["Sn", 0.8402, 0.5055, 0.2418], ["O", 0.6393, 0.4568, 0.9139], ["Sn", 0.8219, 0.2767, 0.1019], ["O", 0.554, 0.7663, 0.5366], ["Sn", 0.8148, 0.0156, 0.6439], ["O", 0.095, 0.7299, 0.2781], ["O", 0.1557, 0.6644, 0.7638], ["Sn", 0.2917, 0.3489, 0.8664], ["O", 0.0449, 0.0773, 0.0087], ["O", 0.7852, 0.4286, 0.7174], ["O", 0.5218, 0.6498, 0.7353], ["O", 0.9868, 0.2818, 0.7427], ["O", 0.3219, 0.8079, 0.3646], ["O", 0.382, 0.3747, 0.3976], ["Sn", 0.0675, 0.0064, 0.5776], ["O", 0.9165, 0.5305, 0.4061], ["O", 0.6507, 0.548, 0.5239], ["O", 0.18, 0.3944, 0.7281], ["O", 0.9709, 0.1514, 0.2577], ["O", 0.0858, 0.7184, 0.5048], ["Sn", 0.0552, 0.1595, 0.8439], ["Sn", 0.792, 0.8012, 0.8905], ["Sn", 0.2369, 0.7661, 0.2069], ["O", 0.0502, 0.2905, 0.4535], ["O", 0.3684, 0.2407, 0.7421], ["O", 0.5541, 0.3645, 0.6812], ["O", 0.1565, 0.3282, 0.2268], ["O", 0.6346, 0.7865, 0.941], ["O", 0.6709, 0.9819, 0.5446], ["Sn", 0.3107, 0.5987, 0.9821], ["O", 0.1459, 0.6296, 0.0283], ["Sn", 0.2362, 0.8185, 0.5198], ["Sn", 0.3965, 0.5151, 0.2875], ["O", 0.7466, 0.1403, 0.3708], ["O", 0.9263, 0.903, 0.577], ["O", 0.4872, 0.417, 0.1967], ["O", 0.9279, 0.1111, 0.5436], ["O", 0.8098, 0.4494, 0.0738], ["Sn", 0.4204, 0.312, 0.5806], ["Sn", 0.482, 0.6074, 0.5748], ["O", 0.5577, 0.2205, 0.5168], ["Zr", 0.5864, 0.6341, 0.891], ["Sn", 0.0851, 0.4565, 0.0777], ["Sn", 0.1046, 0.2837, 0.6217], ["O", 0.8061, 0.6986, 0.5119], ["O", 0.1377, 0.1199, 0.6868], ["O", 0.1653, 0.9621, 0.4522], ["Zr", 0.8916, 0.2196, 0.3938], ["O", 0.9574, 0.574, 0.6507], ["O", 0.2233, 0.5214, 0.3105], ["O", 0.1429, 0.484, 0.5123], ["Sn", 0.4655, 0.8896, 0.3093], ["Sn", 0.0351, 0.6716, 0.8878], ["O", 0.7741, 0.1118, 0.0888], ["O", 0.3778, 0.4756, 0.6029], ["Sn", 0.0968, 0.185, 0.1546], ["O", 0.8031, 0.3453, 0.5099], ["O", 0.3736, 0.8763, 0.1582], ["O", 0.7386, 0.9339, 0.776], ["Sn", 0.2295, 0.5457, 0.6651], ["Sn", 0.5999, 0.0918, 0.4211], ["O", 0.9312, 0.051, 0.7953], ["Sn", 0.9503, 0.7375, 0.6074], ["Sn", 0.5216, 0.9105, 0.6146], ["Sn", 0.813, 0.4575, 0.8898], ["O", 0.3082, 0.6691, 0.5712], ["O", 0.1993, 0.2165, 0.9205], ["O", 0.8444, 0.9439, 0.9812], ["O", 0.5482, 0.046, 0.2545], ["Sn", 0.2556, 0.8408, 0.8026], ["O", 0.3418, 0.6413, 0.1626], ["O", 0.1095, 0.8383, 0.8956], ["Sn", 0.6585, 0.6857, 0.406], ["O", 0.3509, 0.7486, 0.9141], ["O", 0.8157, 0.2686, 0.9218], ["O", 0.3007, 0.9908, 0.8857], ["O", 0.7402, 0.1553, 0.7129], ["Sn", 0.6969, 0.3002, 0.6365], ["O", 0.9836, 0.5077, 0.9244], ["O", 0.2429, 0.4329, 0.0194], ["O", 0.765, 0.6244, 0.8711], ["O", 0.257, 0.2612, 0.5328], ["Zr", 0.4392, 0.1166, 0.8499], ["O", 0.1563, 0.8969, 0.1174], ["O", 0.9339, 0.7511, 0.0078], ["Sn", 0.5987, 0.1158, 0.1018], ["O", 0.327, 0.5143, 0.8277], ["O", 0.0012, 0.303, 0.061], ["O", 0.2443, 0.1091, 0.1775], ["O", 0.8363, 0.3388, 0.2666], ["O", 0.4782, 0.5606, 0.0071], ["O", 0.1409, 0.8709, 0.6661]]}, "run_times": ["r²SCAN and HSE06 on the channel's crystal in our DFT code (8 atoms): 41 s on 16 vCPUs (AMD EPYC).", "melt, quench and vibrations of the glass with PET-MAD, 6 runs (111 atoms): 1,731 to 2,697 s each on 4 vCPUs (AMD EPYC).", "r²SCAN relaxation of the glass in our DFT code, 6 runs (111 atoms): 116 to 517 s each on 16 vCPUs (AMD EPYC, Intel Xeon).", "levels of the glass in our DFT code, once with HSE06 and twice with dielectric-dependent PBE0, 6 runs (111 atoms): 345 to 764 s each on 16 vCPUs (AMD EPYC, Intel Xeon).", "melt and quench of the insulator on the channel with PET-MAD, 10 runs (238 atoms): 561 to 1,138 s each on 16 vCPUs (AMD EPYC, Intel Xeon).", "r²SCAN relaxation of the stack in our DFT code, 10 runs (238 atoms): 282 to 430 s each on 16 vCPUs (AMD EPYC, Intel Xeon)."]}